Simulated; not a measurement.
{"formula": "GaAlSe3", "space_group": "Cc", "property": "Seebeck coefficient against doping and temperature", "of": {"carriers": "electrons"}, "method": {"name": "Boltzmann equation at a constant relaxation time, on HSE06's bands with spin–orbit coupling, as our own script fitted them to its levels and r²SCAN's", "program": "The DFT code and BoltzTraP2 26.3.1", "known_error": "In our only tests with gaps over 1 eV in r²SCAN, on three oxides and TiCoSb, whose gaps reach 2.2 eV, it fell short of all 14 measured coefficients, typically by a third."}, "notes": ["BoltzTraP2 interpolated the bands from 379 k-points that symmetry leaves distinct, and misses further points near the edges by about 1 meV.", "Each mass is that of one parabolic band with as many electrons and the same conductivity or Seebeck coefficient.", "The values without an axis are for grains of all orientations side by side. In so low a symmetry the axes are the conductivity's principal ones, which are found anew at each doping and temperature.", "While one sign of carrier conducts, the coefficient depends on how the relaxation time changes with energy, and not on its length. The second set of values has scattering in proportion to the density of states, which in doped crystals missed measurements by more, nearly always falling short, and sometimes had the wrong sign.", "The highest power factor is sought among the dopings of 10¹⁷ to 10²¹ per cm³ that give the coefficient the carriers' own sign, and leave the Fermi level within 0.5 eV of the gap.", "Doping only moves the Fermi level in the static crystal's bands, which is crude at 10²¹ per cm³. Phonon drag and polarons are left out, and whether the crystal can be so doped or so heated isn't calculated.", "The remaining notes are on the crystal's structure and ground state.", "The gap in r²SCAN+rVV10 is typically 20 to 30% too narrow, by our tests."], "values": {"net_doping_per_cm3": [1e+18, 1e+19, 1e+20, 1e+21], "seebeck_coefficient_microvolt_per_K": {"300 K": [-415, -231, -89, -25], "600 K": [-527, -332, -159, -50], "900 K": [-593, -396, -211, -77]}, "seebeck_coefficient_with_scattering_by_density_of_states_microvolt_per_K": {"300 K": [-300, -141, -46, 6], "600 K": [-434, -245, -93, -4], "900 K": [-504, -309, -134, -14]}, "seebeck_coefficient_by_axis_microvolt_per_K": {"best conducting": {"300 K": [-425, -239, -95, -33], "600 K": [-539, -344, -170, -60], "900 K": [-607, -410, -224, -85]}, "second": {"300 K": [-408, -225, -84, -11], "600 K": [-518, -323, -149, -29], "900 K": [-578, -381, -196, -58]}, "third": {"300 K": [-402, -219, -79, -8], "600 K": [-509, -314, -140, -29], "900 K": [-568, -372, -186, -66]}}, "conductivity_over_relaxation_time_1e18_per_ohm_m_s": {"300 K": [0.1, 1.0, 8.8, 59], "600 K": [0.091, 0.9, 8.3, 57], "900 K": [0.081, 0.8, 7.6, 53]}, "conductivity_over_relaxation_time_by_axis_1e18_per_ohm_m_s": {"best conducting": {"300 K": [0.15, 1.5, 14, 120], "600 K": [0.14, 1.4, 14, 120], "900 K": [0.14, 1.4, 13, 110]}, "second": {"300 K": [0.09, 0.85, 7.1, 36], "600 K": [0.073, 0.72, 6.4, 34], "900 K": [0.062, 0.61, 5.6, 32]}, "third": {"300 K": [0.07, 0.66, 5.1, 21], "600 K": [0.054, 0.53, 4.5, 20], "900 K": [0.044, 0.43, 3.8, 20]}}, "fermi_level_above_the_conduction_band_bottom_eV": {"300 K": [-0.04, 0.02, 0.13, 0.43], "600 K": [-0.17, -0.04, 0.11, 0.41], "900 K": [-0.32, -0.14, 0.06, 0.39]}, "conductivity_mass_in_electron_masses": {"300 K": [0.27, 0.28, 0.32, 0.48], "600 K": [0.31, 0.31, 0.34, 0.5], "900 K": [0.35, 0.35, 0.37, 0.53]}, "seebeck_mass_in_electron_masses": {"300 K": [0.54, 0.58, 0.67, 0.84], "600 K": [0.65, 0.66, 0.72, 0.85], "900 K": [0.72, 0.72, 0.76, 0.89]}, "highest_power_factor_over_relaxation_time_1e10_W_per_m_K2_s": {"300 K": 7.1, "600 K": 22, "900 K": 39}, "doping_at_that_power_factor_per_cm3": {"300 K": 6e+19, "600 K": 2e+20, "900 K": 3e+20}, "seebeck_coefficient_at_that_power_factor_microvolt_per_K": {"300 K": -117, "600 K": -121, "900 K": -137}, "gap_of_these_bands_eV": 2.46}, "structure": {"cell": {"a": 6.671, "b": 11.716, "c": 6.65, "beta": 108.49}, "sites": [["Ga", "4a", 0, 0.2474, 0], ["Al", "4a", 0.0306, 0.4149, 0.5039], ["Se", "4a", 0.3705, 0.0779, 0.6206], ["Se", "4a", 0.3886, 0.2572, 0.1124], ["Se", "4a", 0.3965, 0.4163, 0.6419]], "relaxed_in": "r²SCAN+rVV10", "starting_structure": "a calculated one, made by putting other elements into a structure from the Materials Project or the Crystallography Open Database and relaxing it with the learned potential PET-OMat"}, "ground_state": {"method": "r²SCAN+rVV10", "program": "dft", "energy_above_hull_meV_per_atom": 5, "magnetic_order": "none"}, "notes_on_the_results": {"notes": ["The bands are r²SCAN's, corrected by a fit to HSE06's own levels at 40 k-points. Near the edges the fit misses a point that is left out of it by about 4 meV, on average.", "The bands have a gap of 2.46 eV, against a gap of 1.96 eV in r²SCAN with spin–orbit coupling.", "Within 0.3 eV of their bottom, the conduction bands have minima at Γ (one valley) and at a point near k = (0.35, 0.99, −0.35) (2 valleys, 0.03 eV higher). Here k is in the reciprocal axes of the conventional cell. Valleys with a barrier of under 15 meV between them count as one."]}, "run_times": {"this_property": ["r²SCAN single point, 2 runs (10 atoms): 20 s (36 k-points) and 28 s (180 k-points) on 4 vCPUs.", "r²SCAN single point with band energies (10 atoms, 36 k-points, bands at 98 k-points): 14 s on 16 vCPUs (AMD EPYC).", "r²SCAN single point with band energies (10 atoms, 36 k-points, bands at 32 k-points): 23 s on 4 vCPUs (AMD EPYC).", "r²SCAN+SOC single point with band energies, 8 runs (10 atoms, 36 k-points): from 17 s (bands at 11 k-points) to 74 s (bands at 94 k-points) on 16 vCPUs, summing to 6.4 min.", "Gaussian-process model of a hybrid's correction to the bands, 3 runs: 3 s each on 4 vCPUs (AMD EPYC), summing to 9 s.", "HSE06+SOC single point with band energies, 3 runs (10 atoms, 3×3×3 k-mesh, light settings): from 2.8 min (bands at 12 k-points) to 3.9 min (bands at 9 k-points) on 16 vCPUs, summing to 10 min.", "BoltzTraP2, band interpolation and Boltzmann transport (10 atoms, 14 bands, 379 irreducible k-points): 8 s on 4 vCPUs (AMD EPYC).", "BoltzTraP2, band interpolation and search for valleys (10 atoms, 14 bands, 379 irreducible k-points): 4 s on 4 vCPUs (AMD EPYC).", "Together these used 4.6 vCPU-hours."]}}